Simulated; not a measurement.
{"material": "A free film of polar orthorhombic (Pca2₁) ZrO2 with (100) faces, 6 layers of cations thick, in a 1×2 cell, at its crystal's own lattice, bare, doped with 1 × (1 Si for Zr) in the cell", "series": ["A free film of ZrO2, 6 layers of cations thick, with 4 in each, at its crystal's own lattice, doped with 1 × (1 Si for Zr) in the cell. What changes is the phase and its face.", "A free film of a compound in the phase polar orthorhombic (Pca2₁) with (100) faces, 6 layers of cations thick, in a 1×2 cell, at its crystal's own lattice, bare, doped with 1 × (1 Si for the host's cation) in the cell. What changes is the compound.", "A free film of polar orthorhombic (Pca2₁) ZrO2 with (100) faces, 6 layers of cations thick, in a 1×2 cell, at its crystal's own lattice, bare, doped with 1 × (a dopant's neutral group) in the cell. What changes is the dopant."], "method": "Plane-wave PAW DFT in VASP 6.6.1, with static nuclei and a 600 eV cutoff, on a neutral periodic film of Zr23SiO48 with 14 Å of vacuum and a dipole correction. It was cut from the crystal's r²SCAN+rVV10 structure (indexed on a cell of 5.273, 5.062 and 5.085 Å at 90.0°, 90.0° and 90.0°), with a face of 5.062 × 10.169 Å at 90.0°. Energies are on a 2×1 k-mesh that is shifted off Γ. Levels are on a 2×1 one with Γ, which can miss a band's edge, and so are HSE06's energies, as differences from r²SCAN+rVV10's. One-shot HSE06 is HSE06's energy and levels on r²SCAN+rVV10's orbitals, without self-consistency. There is no vibrational energy, substrate or electrode. The cell has 24 cation sites, 4 in each layer, so the dopants aren't dilute. At each depth the learned potential PET-MAD, with an electrostatic term of ours, searched their sites and surroundings, from the undoped film's r²SCAN+rVV10 structure. The dopants stay in the named layers of cations, or for an anion beside them, and anything that only balances their charge may lie about a layer further. The middle is only 2 layers under a face's, so it isn't the bulk. It is both central layers, which dopants may share, so the sign of the vacuum's step there can depend on which the search took. r²SCAN+rVV10 relaxed the lowest few, with every atom free and steps from PET-MAD, and the other functionals' values are single points on the lowest that keeps the phase, or failing that the lowest. For the solution energy the undoped film takes up 1 cation of α-cristobalite and gives off 1 cation of monoclinic ZrO2. By our own mark, a doped film keeps its phase if the bonds of the half of its cations that lie furthest from the dopants are, as vectors, within 0.16 Å of the undoped film's on average.", "known_errors": ["r²SCAN+rVV10's segregation energies, against 4 estimated from annealed surfaces (Y in ZrO2 and Al2O3, Ca in MgO and Mg in Al2O3): 143% off on average (our mark is 50%), and 3 are too large in size; 4 of 4 have the right sign. This missed our marks. Their trends across dopants, and the solution energies, are unchecked.", "The crystals' ionisation energies in HSE06, one-shot or self-consistent, against 9 from photoemission on oxides and GaN: 7% off on average (our mark is 10%), and 3 are too large in size; the changes between them are 71% off (mark 50%), and 24 of 27 go the right way. This missed our marks.", "A search with twice the effort, from another seed, found a lower form, by over 0.05 eV a cell, in 3 of 35 of the dopants' depths that keep their phase. The largest gain was 1.05 eV a cell, or 70% of their mean solution energy.", "In PBEsol, Quantum ESPRESSO's energies for each area differ from VASP's by 1.1% on average, in 82 of our bare films.", "On average over the 319 of our bare ZrO2 films that had both, one-shot HSE06 differs from self-consistent HSE06 by 0.2% in the energy for each area, +0.05 eV (+0.6%) in the ionisation energy and +0.12 eV (+2.4%) in the gap.", "A dopant's own empty level may be further off. One-shot gaps are wider than self-consistent ones by 10% in TiO2, 32% in CeO2, and within 5% of them in our other compounds that had both.", "A doped film often has several nearly tied forms, and which is lowest can change the vacuum's step by 1 eV, or as much as its whole size."], "doubts": ["Some of these results are doubtful; see the notes after them."], "thickness_at_the_crystal's_density_nm": 1.58, "segregation_energy_eV_per_Si": {"about": "The film's energy with the dopants there, over that with them in its middle.", "in the top layer": {"r²SCAN+rVV10": -0.177, "r²SCAN": -0.259, "PBEsol": -0.462, "LDA": -0.444, "one-shot HSE06": -0.618, "methods_agree_on_the_sign": "yes"}, "in the second layer": {"r²SCAN+rVV10": 0.003, "r²SCAN": 0.011, "PBEsol": 0.007, "LDA": 0.003, "one-shot HSE06": 0.028, "methods_agree_on_the_sign": "too close to tell"}}, "about_the_edges": "Against the vacuum beside each face. The film's own edges are its last filled and first empty levels, wherever in the film they lie.", "the_undoped_film's_own_edges_eV": {"r²SCAN+rVV10": {"top": {"ionisation_energy": 7.57, "electron_affinity": 3.57}, "bottom": {"ionisation_energy": 7.57, "electron_affinity": 3.57}, "gap": 4.01}, "one-shot HSE06": {"top": {"ionisation_energy": 8.34, "electron_affinity": 3.12}, "bottom": {"ionisation_energy": 8.34, "electron_affinity": 3.12}, "gap": 5.21}}, "about_the_sites": "Coordinations are Hoppe's effective ones, with their weighted bond lengths, and charges are Bader's.", "with_the_dopants": {"in the top layer": {"search": "PET-MAD relaxed 204 starts, of which 104 left the phase, and r²SCAN+rVV10 relaxed 3. Of PET-MAD's starts, 6 came from the forms that like dopants or hosts take. The others ended +0.00 and +0.08 eV from this one.", "r²SCAN+rVV10_change_in_the_bonds_far_from_them_A": 0.04, "that_change_in_each_layer_from_the_top_A": [0.61, 0.34, 0.16, 0.06, 0.04, 0.03], "solution_energy_eV_per_Si": {"r²SCAN+rVV10": -0.084, "r²SCAN": 0.004, "PBEsol": -0.251, "LDA": -0.423, "one-shot HSE06": -0.036, "methods_agree_on_the_sign": "too close to tell"}, "change_from_the_undoped_film_in_the_top's_vacuum_over_the_bottom's_eV": {"r²SCAN+rVV10": 0.87, "r²SCAN": 0.88, "PBEsol": 0.79, "LDA": 0.8}, "the_film's_own_edges_eV": {"r²SCAN+rVV10": {"top": {"ionisation_energy": 8.08, "electron_affinity": 4.44}, "bottom": {"ionisation_energy": 7.21, "electron_affinity": 3.56}, "gap": 3.65}, "one-shot HSE06": {"top": {"ionisation_energy": 8.88, "electron_affinity": 3.99}, "bottom": {"ionisation_energy": 8.0, "electron_affinity": 3.12}, "gap": 4.88}}, "r²SCAN+rVV10_sites": [{"what": "Si", "depth_under_the_top_layer_A": -0.14, "coordination": 3.9, "bond_A": 1.642, "bader_charge_e": 3.2}]}, "in the second layer": {"search": "PET-MAD relaxed 182 starts, of which 168 left the phase, and r²SCAN+rVV10 relaxed 3. Of PET-MAD's starts, 8 came from the forms that like dopants or hosts take. The others ended +0.00 (out of the phase) and +0.00 (out of the phase) eV from this one.", "r²SCAN+rVV10_change_in_the_bonds_far_from_them_A": 0.3, "that_change_in_each_layer_from_the_top_A": [0.35, 0.43, 0.38, 0.38, 0.31, 0.2], "solution_energy_eV_per_Si": {"r²SCAN+rVV10": 0.095, "r²SCAN": 0.274, "PBEsol": 0.218, "LDA": 0.025, "one-shot HSE06": 0.61, "methods_agree_on_the_sign": "too close to tell"}, "change_from_the_undoped_film_in_the_top's_vacuum_over_the_bottom's_eV": {"r²SCAN+rVV10": -0.06, "r²SCAN": -0.06, "PBEsol": -0.05, "LDA": -0.05}, "the_film's_own_edges_eV": {"r²SCAN+rVV10": {"top": {"ionisation_energy": 7.57, "electron_affinity": 3.64}, "bottom": {"ionisation_energy": 7.62, "electron_affinity": 3.69}, "gap": 3.94}, "one-shot HSE06": {"top": {"ionisation_energy": 8.34, "electron_affinity": 3.19}, "bottom": {"ionisation_energy": 8.4, "electron_affinity": 3.24}, "gap": 5.16}}, "r²SCAN+rVV10_sites": [{"what": "Si", "depth_under_the_top_layer_A": 2.63, "coordination": 4.0, "bond_A": 1.67, "bader_charge_e": 3.2}]}, "in the middle": {"search": "PET-MAD relaxed 70 starts, of which 70 left the phase, and r²SCAN+rVV10 relaxed 2. Of PET-MAD's starts, 6 came from the forms that like dopants or hosts take. None kept it in PET-MAD's first search, so one of DFT's starts had the dopants simply put in the undoped film. The others ended +0.00 (out of the phase) eV from this one.", "r²SCAN+rVV10_change_in_the_bonds_far_from_them_A": 0.27, "that_change_in_each_layer_from_the_top_A": [0.2, 0.32, 0.38, 0.48, 0.44, 0.23], "solution_energy_eV_per_Si": {"r²SCAN+rVV10": 0.092, "r²SCAN": 0.263, "PBEsol": 0.211, "LDA": 0.022, "one-shot HSE06": 0.582, "methods_agree_on_the_sign": "too close to tell"}, "change_from_the_undoped_film_in_the_top's_vacuum_over_the_bottom's_eV": {"r²SCAN+rVV10": 0.03, "r²SCAN": 0.03, "PBEsol": 0.03, "LDA": 0.03}, "the_film's_own_edges_eV": {"r²SCAN+rVV10": {"top": {"ionisation_energy": 7.63, "electron_affinity": 3.69}, "bottom": {"ionisation_energy": 7.59, "electron_affinity": 3.66}, "gap": 3.93}, "one-shot HSE06": {"top": {"ionisation_energy": 8.4, "electron_affinity": 3.25}, "bottom": {"ionisation_energy": 8.36, "electron_affinity": 3.21}, "gap": 5.15}}, "r²SCAN+rVV10_sites": [{"what": "Si", "depth_under_the_top_layer_A": 7.85, "coordination": 4.0, "bond_A": 1.669, "bader_charge_e": 3.2}]}}, "r²SCAN+rVV10_structure_with_the_dopants_in_the_top_layer": {"cell_A": [[5.062, 0.0, 0.0], [0.0, 10.169, 0.0], [0.0, 0.0, 29.4]], "fractional_positions": {"O": "0.0569 0.7552 0.7625; 0.5752 0.9578 0.7620; 0.4451 0.4935 0.7571; 0.5358 0.2060 0.7471; 0.1455 0.0196 0.7134; 0.9213 0.5374 0.7028; 0.5358 0.7618 0.6923; 0.6019 0.0211 0.6773; 0.4506 0.5116 0.6688; 0.4529 0.2631 0.6670; 0.0296 0.7787 0.6666; 0.9420 0.3059 0.6641; 0.0892 0.0513 0.6149; 0.0405 0.5523 0.6074; 0.5509 0.7607 0.5995; 0.5466 0.0073 0.5850; 0.5127 0.2592 0.5844; 0.5132 0.5065 0.5800; 0.0782 0.8114 0.5737; 0.0126 0.2807 0.5733; 0.9349 0.0481 0.5197; 0.9490 0.5459 0.5181; 0.4817 0.7504 0.5066; 0.4454 0.2494 0.5008; 0.4684 0.9990 0.4948; 0.4753 0.4998 0.4895; 0.9559 0.7928 0.4831; 0.9303 0.2972 0.4788; 0.0556 0.0431 0.4289; 0.0494 0.5420 0.4267; 0.5293 0.7500 0.4163; 0.5310 0.2487 0.4135; 0.5272 0.9983 0.4024; 0.5195 0.4982 0.3990; 0.0509 0.7903 0.3918; 0.0521 0.2890 0.3890; 0.9546 0.0326 0.3368; 0.9588 0.5302 0.3352; 0.4826 0.7471 0.3276; 0.4739 0.2472 0.3259; 0.4789 0.9962 0.3080; 0.4836 0.4953 0.3051; 0.9668 0.7735 0.3016; 0.9565 0.2758 0.2987; 0.9984 0.0059 0.2442; 0.0026 0.5091 0.2428; 0.4954 0.7465 0.2387; 0.4885 0.2416 0.2375", "Si": "0.4435 0.0651 0.7281", "Zr": "0.8587 0.8764 0.7261; 0.2552 0.6293 0.7240; 0.6439 0.3759 0.7152; 0.7482 0.6326 0.6442; 0.3146 0.8935 0.6370; 0.7560 0.1631 0.6301; 0.2507 0.3795 0.6240; 0.2512 0.6370 0.5507; 0.2652 0.1194 0.5489; 0.7445 0.8745 0.5420; 0.7160 0.3788 0.5351; 0.7417 0.6267 0.4590; 0.7317 0.1244 0.4587; 0.2672 0.8735 0.4501; 0.2607 0.3722 0.4471; 0.2602 0.1231 0.3678; 0.2536 0.6249 0.3673; 0.7384 0.8722 0.3596; 0.7342 0.3716 0.3579; 0.7445 0.6255 0.2748; 0.7381 0.1252 0.2748; 0.2555 0.8702 0.2707; 0.2541 0.3695 0.2691"}}, "notes_on_the_results": {"doubts": ["No film that was relaxed with the dopants in the second layer keeps its phase: the bonds far from them change by 0.30 Å. So the values there, and the segregation energies that count from them, include that rearrangement of the film, and depend on the search.", "No film that was relaxed with the dopants in the middle keeps its phase: the bonds far from them change by 0.27 Å. So the values there, and the segregation energies that count from them, include that rearrangement of the film, and depend on the search.", "The undoped film may have such a lower form too, whether or not its own record has found one, so this doesn't show that the dopants cause it."]}, "run_times": ["a crystal's r²SCAN+rVV10 relaxation in VASP, with steps from PET-MAD, 2 runs (12 atoms): 274 to 1,361 s each on 16 vCPUs (AMD EPYC).", "a search of the faces with the learned potential PET-MAD, 4 runs (36 to 72 atoms): 157 to 364 s each on 16 vCPUs (AMD EPYC, Intel Xeon).", "a film's r²SCAN+rVV10 relaxation in VASP, with steps from PET-MAD, 16 runs (36 to 72 atoms): 629 to 2,198 s each on 16 vCPUs (AMD EPYC, Intel Xeon).", "a search of the dopants' sites with the learned potential PET-MAD, 6 runs (72 atoms): 103 to 620 s each on 32 vCPUs (AMD EPYC, Intel Xeon).", "a search of the dopants' sites with the learned potential PET-MAD, 6 runs (72 atoms): 89 to 118 s each on 8 vCPUs (AMD EPYC).", "a film's single points in VASP, in r²SCAN+rVV10, r²SCAN, PBEsol and the LDA, with Bader's charges by critic2, 4 runs (72 atoms): 1,629 to 2,022 s each on 16 vCPUs (AMD EPYC).", "a film's one-shot HSE06 single point in VASP, after one in r²SCAN+rVV10, 4 runs (72 atoms): 803 to 1,255 s each on 16 vCPUs (AMD EPYC, Intel Xeon).", "a crystal's single points in VASP, in r²SCAN+rVV10, r²SCAN, PBEsol and the LDA, with Bader's charges by critic2, 2 runs (12 to 24 atoms): 203 to 497 s each on 8 vCPUs (AMD EPYC).", "a crystal's one-shot HSE06 single point in VASP, after one in r²SCAN+rVV10 (24 atoms): 267 s on 16 vCPUs (AMD EPYC).", "a crystal's r²SCAN+rVV10 relaxation in VASP, with steps from PET-MAD (12 atoms): 447 s on 8 vCPUs (AMD EPYC).", "a crystal's one-shot HSE06 single point in VASP, after one in r²SCAN+rVV10, 2 runs (12 atoms): 104 to 197 s each on 8 vCPUs (AMD EPYC).", "a crystal's single points in VASP, in r²SCAN+rVV10, r²SCAN, PBEsol and the LDA, with Bader's charges by critic2 (12 atoms): 179 s on 16 vCPUs (AMD EPYC)."]}